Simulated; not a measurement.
{"formula": "Ca2Cu3O5", "space_group": "Cmmm", "property": "surface energy and band edges", "of": {"face": "(0 4 1)", "termination": "O, with CuO at 1.06 Å beneath it as cut"}, "method": {"name": "r²SCAN on a slab", "program": "dft"}, "notes": ["The cut isn't flat, but goes round some atoms.", "The cut breaks 18.1 Ca–O (2.48 to 2.50 Å) and 4.5 Cu–O (1.91 Å) bonds per nm², for the two new faces together.", "The slab is bare and stoichiometric. A learned potential (PET-OMat) chose its cut and starting positions, from which r²SCAN relaxed it, with its middle held.", "The remaining notes are on the crystal's structure and ground state.", "r²SCAN can choose the wrong magnetic order, or give one to a crystal that really has none."], "caution": "Some of these results are doubtful; see the notes after them.", "values": {"surface_energy_J_per_m2": null, "ionisation_energy_eV": null, "electron_affinity_eV": null}, "structure": {"cell": {"a": 3.857, "b": 19.076, "c": 3.192}, "sites": [["Ca", "4i", 0, 0.1005, 0], ["Cu", "2c", 0.5, 0, 0.5], ["Cu", "4j", 0, 0.3004, 0.5], ["O", "2d", 0, 0, 0.5], ["O", "4j", 0, 0.2, 0.5], ["O", "4j", 0, 0.3999, 0.5]], "relaxed_in": "r²SCAN", "starting_structure": "a calculated one, made by putting other elements into a structure from the Materials Project or the Crystallography Open Database and relaxing it with the learned potential PET-OMat", "slab": {"atoms": 120, "thickness_A": 15.9, "surface_cell": {"a": 7.71, "b": 11.64, "gamma": 80.5}}}, "ground_state": {"method": "r²SCAN", "program": "dft", "energy_above_hull_meV_per_atom": 28, "magnetic_order": "antiferromagnetic"}, "notes_on_the_results": {"notes": ["The slab, or the cell that it's set against, may not have kept the crystal's state of spins and orbitals, since the slab has under a quarter of that cell's gap. So its figures are unreliable, and none is given as a value.", "The remaining notes are on the crystal's structure and ground state.", "Learned potentials relaxed some other structures of this formula and put them higher, and DFT didn't calculate them, so one may still be lower.", "Without a U, the gap in r²SCAN of a compound with moments on an open d shell can be several times too narrow."], "on_the_method": {"known_error": "None applies, since it gives no value."}}, "run_times": {"this_property": ["The learned potential PET-OMat, first guess at the structure, which DFT may not use (20 atoms): 6 s on 4 vCPUs (AMD EPYC).", "The learned potential PET-OMat, screening and relaxations of candidate slabs, 6 runs: from 11 s (at most 96 atoms) to 4.2 min (at most 96 atoms, 10 faces) on 16 vCPUs (AMD EPYC), summing to 11 min.", "r²SCAN relaxation in a fixed cell, 7 runs (spin-polarised, cell with vacuum): from 1.8 min (40 atoms, 25 k-points, 5 steps) to 9.2 min (180 atoms, 8 k-points, 5 steps) on 16 vCPUs (AMD EPYC), summing to 34 min.", "r²SCAN single point, 14 runs (spin-polarised): from 19 s (20 atoms, 144 k-points) to 8.6 min (120 atoms, 35 k-points, cell with vacuum) on 16 vCPUs (AMD EPYC), summing to 44 min.", "HSE06 single point with band energies (20 atoms, 32 k-points, bands at 2 k-points, spin-polarised): 63 s on 16 vCPUs (AMD EPYC).", "r²SCAN single point with band energies (20 atoms, 32 k-points, bands at 1 k-point, spin-polarised): 22 s on 4 vCPUs (AMD EPYC).", "r²SCAN single point with band energies, 3 runs (spin-polarised): from 12 s (20 atoms, 75 k-points, bands at 1 k-point) to 9.6 min (180 atoms, 10 k-points, bands at 9 k-points, cell with vacuum) on 16 vCPUs (AMD EPYC), summing to 14 min.", "HSE06 single point, unfinished (80 atoms, 6 k-points, spin-polarised, cell with vacuum): 5.0 h on 32 vCPUs (AMD EPYC).", "HSE06 single point, with its SCF unconverged (40 atoms, 16 k-points, spin-polarised, cell with vacuum): 8.3 min on 16 vCPUs (AMD EPYC).", "HSE06 single point (40 atoms, 16 k-points, spin-polarised, cell with vacuum): 2.1 h on 16 vCPUs (AMD EPYC).", "Together these used 224 vCPU-hours.", "These runs were for 3 cuts of its faces together."]}}